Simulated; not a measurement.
{"formula": "Bi2FeGaO6", "space_group": "Cm", "property": "dielectric response", "method": {"name": "r²SCAN+U (U = 2.5 eV on Fe) finite displacements for the vibrations and the Born charges, by forces and Berry phases, and HSE06 perturbation theory for the electronic permittivity, at 0 K, in its magnetic order", "program": "dft", "known_error": "In our tests of this method on magnetic insulators in which HSE06 gave a value, most of them with a U, the electronic permittivity was typically 5% from the measured one (12 crystals, whose mean errors reached 10%), and the static one typically 7% (15, many measured at room temperature, whose mean errors reached 21%)."}, "notes": ["r²SCAN can greatly overstate the polar distortion of a salt of Pb or Bi, and the frequencies and the static permittivity may then be well off.", "The indices and the reflectance, at normal incidence, hold well below the gap and above the vibrations, and the polarisability is by Clausius and Mossotti's relation. A single permittivity is a mean over directions, and the single index and the reflectance follow from the mean electronic permittivity. The principal indices are listed lowest first, and the birefringence is their spread.", "Tensors have x along a and y in the plane of a and b, and a Born tensor is that of the atom at its site's listed position, with a row for each direction of the field. An element's sites are numbered in the structure's order.", "The listed frequencies are harmonic, at Γ and transverse, with each degenerate set given once, and a negative one is imaginary. Stability away from Γ wasn't calculated.", "The values leave out spin–orbit coupling.", "The remaining notes are on the crystal's structure and ground state.", "In our tests on oxides, the gap in r²SCAN with a U missed measured ones by 0.5 eV on average, and was about as often too wide as too narrow.", "With spin–orbit coupling a gap in r²SCAN+U is usually too narrow, so it needn't be nearer the real one than the gap without.", "r²SCAN+U can choose the wrong magnetic order, or give one to a crystal that really has none."], "caution": "Some of these results are doubtful; see the notes after them.", "structure": {"cell": {"a": 9.554, "b": 7.333, "c": 3.809, "beta": 93.58}, "sites": [["Bi", "4b", 0, 0.2497, 0], ["Fe", "2a", 0.285, 0, 0.4309], ["Ga", "2a", 0.7839, 0, 0.4304], ["O", "2a", 0.092, 0, 0.3791], ["O", "2a", 0.3503, 0, 0.9337], ["O", "2a", 0.5923, 0, 0.3797], ["O", "2a", 0.8481, 0, 0.93], ["O", "4b", 0.3571, 0.2542, 0.4254]], "relaxed_in": "r²SCAN+U (U = 2.5 eV on Fe)", "starting_structure": "a calculated one from the Alexandria database"}, "values": {"static_permittivity": null, "electronic_permittivity": 5.22, "ionic_permittivity": null, "refractive_index": 2.29, "principal_refractive_indices": [2.171, 2.33, 2.351], "birefringence": 0.18, "reflectance_below_the_gap": 0.153, "electronic_polarisability_Å3_per_formula_unit": 18.6, "static_permittivity_tensor": null, "electronic_permittivity_tensor": [[4.86, 0, 0.29], [0, 5.53, 0], [0.29, 0, 5.28]], "born_charges_e": [{"site": "Bi", "mean": 4.48, "tensor": [[3.31, -0.35, 0.44], [-0.01, 5.51, 0.03], [0.36, -0.09, 4.62]]}, {"site": "Fe", "mean": 3.38, "tensor": [[3.77, 0, 0.17], [0, 2.99, 0], [0.36, 0, 3.37]]}, {"site": "Ga", "mean": 3.29, "tensor": [[3.55, 0, 0.08], [0, 3.16, 0], [0.24, 0, 3.17]]}, {"site": "O1", "mean": -2.73, "tensor": [[-3.19, 0, -0.74], [0, -2.82, 0], [-0.6, 0, -2.19]]}, {"site": "O2", "mean": -2.65, "tensor": [[-2.05, 0, -0.11], [0, -2.89, 0], [-0.36, 0, -3.0]]}, {"site": "O3", "mean": -2.59, "tensor": [[-2.51, 0, -0.5], [0, -2.92, 0], [-0.41, 0, -2.35]]}, {"site": "O4", "mean": -2.63, "tensor": [[-2.18, 0, -0.06], [0, -3.15, 0], [-0.37, 0, -2.57]]}, {"site": "O5", "mean": -2.51, "tensor": [[-2.0, -0.22, 0.14], [-0.09, -2.69, 0.03], [0.21, -0.08, -2.83]]}], "infrared_active_frequencies_cm-1": [-41, 51, 74, 106, 113, 134, 167, 199, 221, 234, 234, 254, 284, 304, 349, 359, 374, 397, 424, 442, 487, 537, 566, 580, 604, 639, 674], "permittivity_that_each_adds": null, "other_optical_frequencies_cm-1": [], "highest_polar_longitudinal_frequency_cm-1": 704}, "ground_state": {"method": "r²SCAN+U", "program": "dft", "energy_above_hull_meV_per_atom": 21, "magnetic_order": "antiferromagnetic"}, "notes_on_the_results": {"notes": ["Those differ slightly, which adds to the error of any difference between the runs, and can by itself fail a check.", "Perturbation theory here doesn't take r²SCAN with spin, so the electronic permittivity is HSE06's, on the same structure. The field's k-mesh was a little too coarse. So HSE06's response is corrected by half of the change that PBEsol+U shows from that mesh to a converged one, since HSE06's electronic permittivity changed by about that share in our tests. Uncorrected, the mean electronic permittivity is 5.16.", "The static permittivity is too unsure to count as a result. A vibration at Γ is imaginary, at 41i cm⁻¹, so in r²SCAN+U the crystal would distort, unless zero-point motion or heat holds it. The ions' response holds only at a minimum. Moving the atoms along the vibration at 41i cm⁻¹ would lower the space group to P1. From the electrons and the real vibrations alone, the static permittivity would be 190 along b, and from 10.1 to 27.9 in the plane of a and c, with a mean of 76.0. That leaves out a polar vibration that came out imaginary or at zero, so a real crystal's value may be far higher for a field along that vibration's dipole.", "The lowest optical vibration's kinetic energy is 65% Bi and 32% O, and the highest one's 95% O.", "By site, the lowest vibration's kinetic energy is 65% Bi, 12% O3 and 10% O5.", "For comparison, the crystal was relaxed again and calculated wholly in PBEsol, with a U of 3.5 eV on Fe. Its volume there is 0.8% smaller. Its gap on the k-mesh is then 1.95 eV. That gives a mean electronic permittivity of 6.35 and a static one of 49.8, with the lowest vibration at 37 cm⁻¹. That relaxation, and any run in PBEsol with phonons or Berry phases, count in this record's times, but not in its values."]}, "run_times": {"this_property": ["r²SCAN+U finite-difference Γ-point phonons with their ground state (20 atoms, 60 k-points, spin-polarised): 8.2 min on 16 vCPUs (Intel Xeon).", "r²SCAN+U single point with Berry-phase polarisation, 37 runs (20 atoms, 5×5×5 k-mesh, spin-polarised): 24 to 76 s each on 16 vCPUs (Intel Xeon), summing to 30 min.", "HSE06 single point (20 atoms, 16 k-points, spin-polarised): 28 s on 16 vCPUs (Intel Xeon).", "HSE06 DFPT permittivity and Born charges with their ground state (20 atoms, 16 k-points, spin-polarised): 20 min on 32 vCPUs (Intel Xeon).", "PBEsol+U single point (20 atoms, 36 k-points, spin-polarised): 25 s on 4 vCPUs (Intel Xeon).", "PBEsol+U single point, 2 runs (20 atoms, 144 k-points, spin-polarised): 18 to 19 s each on 16 vCPUs (Intel Xeon).", "PBEsol+U single point with band energies, 4 runs (20 atoms, 144 k-points, spin-polarised): from 23 s (bands at 5 k-points) to 47 s (bands at 77 k-points) on 16 vCPUs (Intel Xeon), summing to 2.5 min.", "PBEsol+U DFPT permittivity and Born charges with their ground state (20 atoms, 16 k-points, spin-polarised): 1.9 min on 16 vCPUs (Intel Xeon).", "PBEsol+U DFPT permittivity and Born charges with their ground state (20 atoms, 60 k-points, further k-points of its own for the field's response, spin-polarised): 36 s on 16 vCPUs (AMD EPYC).", "PBEsol+U relaxation (20 atoms, 36 k-points, spin-polarised, 7 steps): 17 s on 16 vCPUs (Intel Xeon).", "PBEsol+U DFPT Γ-point phonons, permittivity and Born charges with their ground state (20 atoms, 60 k-points, further k-points of its own for the field's response, spin-polarised): 1.8 min on 16 vCPUs (AMD EPYC).", "PBEsol+U DFPT Γ-point phonons with their ground state (20 atoms, 6×6×6 k-mesh, spin-polarised): 9.8 min on 16 vCPUs (Intel Xeon).", "Together these used 25 vCPU-hours."]}}